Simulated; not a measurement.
{"formula": "SrMg9Ga3", "space_group": "C2/m", "property": "relaxed structure and formation energy", "method": {"name": "r²SCAN", "program": "dft", "known_error": "On alloys and other crystals with few anions or none in our tests, it missed measured formation enthalpies by 0.05 eV per atom and volumes by 1.5% on average. Its competing phases and elements may have used any of our builds. Put on one zero, their energies agreed within 0.13 meV per atom in nine of ten, but about one magnetic run in fifty ended in another state."}, "notes": ["A learned potential took the relaxation's first steps, and DFT finished it. No distortion of lower symmetry was looked for, except any that an order of spins or orbitals brings, so the crystal may be unstable against one.", "The hull is built from a list of measured and predicted phases of these elements, in the same method. Most of those were relaxed by a learned potential and then loosely by DFT, which in a few left the potential's cell as it was.", "The states at the Fermi level are averaged over about 0.1 eV.", "A label such as Mg1 counts that element's sites, in the structure's order.", "The formation energy is relative to fcc Sr (ferromagnetic in r²SCAN, unlike the real metal; the moments lower that metal by about 8 meV per Sr atom), hcp Mg and α-Ga.", "Our list of phases has no other structure of this formula, so none was compared."], "structure": {"cell": {"a": 5.737, "b": 14.16, "c": 7.615, "beta": 111.68}, "sites": [["Sr", "2a", 0, 0, 0], ["Mg", "2c", 0, 0, 0.5], ["Mg", "8j", 0.1018, 0.3887, 0.2141], ["Mg", "8j", 0.1721, 0.1786, 0.3472], ["Ga", "2d", 0, 0.5, 0.5], ["Ga", "4e", 0.25, 0.25, 0]], "relaxed_in": "r²SCAN", "before_relaxation": {"source": "a calculated one from the Alexandria database", "space_group": "C2/m", "cell": {"a": 5.757, "b": 14.348, "c": 7.608, "beta": 110.78}, "sites": [["Sr", "2a", 0, 0, 0], ["Mg", "2c", 0, 0, 0.5], ["Mg", "8j", 0.1032, 0.3894, 0.216], ["Mg", "8j", 0.1711, 0.1776, 0.3508], ["Ga", "2d", 0, 0.5, 0.5], ["Ga", "4e", 0.25, 0.25, 0]]}}, "values": {"formation_energy_eV_per_atom": -0.146, "energy_above_hull_meV_per_atom": 42, "cohesive_energy_eV_per_atom": 2.12, "band_gap_eV": 0.0, "states_at_fermi_level_per_eV_per_atom": 0.38, "unenhanced_sommerfeld_coefficient_mJ_per_K2_per_mol_of_atoms": 0.89, "density_g_per_cm3": 2.98, "volume_Å3_per_atom": 22.11, "magnetic_order": "none", "dimensions_of_bonding": 3, "is_polar": false, "nearest_neighbours_Å": {"Mg–Ga": 2.86, "Mg–Mg": 2.96, "Sr–Mg": 3.53}, "neighbours": {"Sr": "14 Mg at 3.53 to 3.81 Å and 6 Ga (4 at 3.82 and 2 at 3.83 Å)", "Mg1": "2 Ga at 2.87 Å, 8 Mg (4 at 2.96 and 4 at 3.09 Å) and 2 Sr at 3.81 Å [icosahedron]", "Mg2": "3 Ga (1 at 2.86, 1 at 2.87 and 1 at 2.92 Å), 7 Mg at 2.96 to 3.25 Å and 2 Sr at 3.59 and 3.62 Å [distorted icosahedron]", "Mg3": "10 Mg at 2.96 to 3.62 Å, 3 Ga (1 at 3.01, 1 at 3.02 and 1 at 3.11 Å) and 1 Sr at 3.53 Å", "Ga1": "10 Mg (2 at 2.87, 4 at 2.92 and 4 at 3.11 Å) and 2 Sr at 3.83 Å [icosahedron]", "Ga2": "8 Mg at 2.86 to 3.02 Å, 2 Ga at 2.87 Å and 2 Sr at 3.82 Å [icosahedron]"}, "lowest_mixture_of_other_formulas": [{"formula": "SrMg2Ga2", "space_group": "I4/mmm", "share_of_atoms": 0.385, "formation_energy_eV_per_atom": -0.39, "structure_is_from": "OQMD"}, {"formula": "Mg", "share_of_atoms": 0.346}, {"formula": "Mg5Ga2", "space_group": "Ibam", "share_of_atoms": 0.269, "formation_energy_eV_per_atom": -0.142, "structure_is_from": "the Materials Project"}], "energy_above_that_mixture_meV_per_atom": 42}, "notes_on_the_results": {"notes": ["The relaxed crystal is itself among the listed phases, one from Alexandria.", "No moments survive from a start with parallel spins."]}, "run_times": {"relaxation_and_ground_state": ["The learned potential PET-MAD, first guess at the structure, which DFT may not use (13 atoms): 15 s on 4 vCPUs (Intel Xeon).", "r²SCAN single point, 2 runs (13 atoms): 17 s (144 k-points, light settings) and 23 s (36 k-points, spin-polarised) on 4 vCPUs (AMD EPYC).", "r²SCAN single point, 2 runs (13 atoms): 12 s (144 k-points, spin-polarised, light settings) and 15 s (375 k-points) on 16 vCPUs (AMD EPYC).", "r²SCAN relaxation (13 atoms, 160 k-points, 4 steps): 16 s on 16 vCPUs (AMD EPYC).", "r²SCAN single point with band energies (13 atoms, 192 k-points, bands at 243 k-points): 15 s on 16 vCPUs (AMD EPYC).", "Together these used 19 vCPU-minutes."]}}